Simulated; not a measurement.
{"formula": "CuZnGaSe3", "space_group": "Cm", "property": "quasiparticle band gap", "method": {"name": "G₀W₀ from r²SCAN with the DFT code's correction for the incomplete basis, without phonons or spin–orbit coupling, but for the values that name the coupling", "program": "The DFT code, with the basis correction from", "known_error": "In our tests on 40 compounds of Cu, G₀W₀ from r²SCAN with the basis correction and the self-energy's diagonal alone missed 26 measured band gaps by 0.3 eV on average (by 14% in the median) and by 0.8 at worst, and was too wide in 6 and too narrow in 20. It lay from 0.19 eV below to 0.78 eV above the 14 measured optical gaps, which excitons can lower, and differed from them by 7% in the median. Spin–orbit coupling was included in those tests."}, "notes": ["For the gap with spin–orbit coupling, each band edge is moved as the coupling moves it in r²SCAN.", "Coordinates of k are in the reciprocal axes of the conventional cell."], "caution": "Some of these results are doubtful; see the notes after them.", "values": {"band_gap_eV": 1.27, "gap_type": "direct, or nearly so", "valence_top_at": "Γ", "conduction_bottom_at": "Γ", "least_direct_gap_eV": 1.27, "numerical_error_eV": 0.26, "quasiparticle_weight_at_valence_top": 0.7, "quasiparticle_weight_at_conduction_bottom": 0.76, "gap_between_the_same_states_in_r²SCAN_eV": 0.43, "gap_between_the_same_states_with_bare_exchange_eV": 8.8, "band_gap_with_spin_orbit_eV": 1.26, "least_direct_gap_with_spin_orbit_eV": 1.26}, "structure": {"cell": {"a": 13.153, "b": 3.971, "c": 5.63, "beta": 115.33}, "sites": [["Cu", "2a", 0, 0, 0], ["Zn", "2a", 0.3358, 0, 0.3422], ["Ga", "2a", 0.6635, 0, 0.6838], ["Se", "2a", 0.1636, 0, 0.4212], ["Se", "2a", 0.4996, 0, 0.763], ["Se", "2a", 0.8347, 0, 0.0857]], "relaxed_in": "r²SCAN", "starting_structure": "a calculated one from the Materials Project"}, "ground_state": {"method": "r²SCAN", "program": "dft", "energy_above_hull_meV_per_atom": 15, "band_gap_eV": 0.43, "magnetic_order": "none"}, "notes_on_the_results": {"notes": ["Other k-points, in another valley or along a flat band, lie so near an edge in energy that whether the gap is direct is too close to tell. Taken at face value, the valence band is 0.01 eV lower at a point near k = (0.5, 0, 0) than at Γ.", "On 128 k-points, with the screening and the empty bands cut off at 100 eV, G₀W₀'s gap is an unconverged 0.86 eV between the final edge states. Extrapolating the mesh, from 48 and 128 points, changes that by +0.07 eV. The DFT code's own correction for the incomplete basis, taken from two further runs on that finer mesh, one without it and one with it and with the program's own choice of bands and screening cutoff, changes it by +0.34 eV. The numerical error is about ±0.26 eV, mostly from the basis. The basis's share of that error isn't measured for this crystal, but is taken as 40% of the correction, and at least 0.25 eV.", "The compact d levels of Cu and Zn converge very slowly with the basis in GW, so where they form a band edge, the gap rests on the DFT code's correction for that basis, and may be off by a few tenths of an eV. Its accuracy isn't established for Zn, where the error may be larger.", "Spin–orbit coupling changes r²SCAN's gap by under 0.02 eV.", "As is usual, this G₀W₀ takes only the self-energy's diagonal, and linearises the quasiparticle equation. The weights Z are from the runs without the basis correction.", "The DFT code gives the quasiparticle levels and their correction for the basis, and our own scripts extrapolate them in k-points and interpolate them onto a denser mesh of k-points."]}, "run_times": {"this_property": ["G₀W₀@r²SCAN quasiparticle energies with their ground state (6 atoms, 48 k-points, 348 bands, 100 eV screening cutoff): 47 s on 4 vCPUs (AMD EPYC).", "G₀W₀@r²SCAN quasiparticle energies with their ground state (6 atoms, 128 k-points, 348 bands, 100 eV screening cutoff): 43 s on 16 vCPUs (AMD EPYC).", "r²SCAN single point with band energies (6 atoms, 160 k-points, bands at 41 k-points): 18 s on 4 vCPUs (AMD EPYC).", "G₀W₀@r²SCAN quasiparticle energies without the basis correction, with their ground state (6 atoms, 128 k-points, 348 bands, 100 eV screening cutoff): 2.1 min on 4 vCPUs (Intel Xeon).", "G₀W₀@r²SCAN quasiparticle energies with the basis correction, with their ground state (6 atoms, 128 k-points, 232 bands, 100 eV screening cutoff): 2.3 min on 4 vCPUs (Intel Xeon).", "r²SCAN+SOC single point with band energies (6 atoms, 120 k-points, with a search for the band edges over many further k-points): 16 s on 16 vCPUs (AMD EPYC).", "Together these used 38 vCPU-minutes."]}}